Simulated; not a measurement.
{"formula": "Na2AuSb", "space_group": "Cmcm", "property": "point defect", "of": {"defect": "interstitial Au"}, "method": {"name": "r²SCAN+rVV10 supercell at one k-point, searched from several starting structures in PBEsol, corrected for its size, and set against HSE06's band edges", "program": "VASP 6.6.1, with our DFT code for the band edges and the permittivity, and pydefect 0.10.1 for the correction"}, "notes": ["Charges from +3 to −1 were calculated, in a supercell of 48 atoms whose images lie 10.9 Å apart. There, at one mean-value k-point, away from Γ, VASP relaxed ten defect structures with PBEsol, and then, with r²SCAN+rVV10, the best at each charge that the defect held. A relaxation stops, often at its first step in the second functional, once it is predicted to gain under 4 meV more in the first or 8 meV in the second, and that gain is counted. One that runs out of steps may have up to 50 meV left. The size correction (after Kumagai and Oba) uses a static permittivity of 11 to 29 by axis.", "Where Au has a partly filled d or f shell, its levels are less sure, since r²SCAN misplaces such a shell.", "Only its likeliest places were calculated, so a lower one may have been missed. Only the nearest neighbours are listed, so longer bonds may be left out.", "The remaining notes are on the crystal's structure and ground state.", "Without spin–orbit coupling, a narrow gap in r²SCAN+rVV10 of a compound of Sb, Te, Hg or Tl can be too wide as well as too narrow.", "With spin–orbit coupling a gap in r²SCAN+rVV10 is usually too narrow, so it needn't be nearer the real one than the gap without."], "values": {"host_band_gap_eV": 0.67, "stable_charges": [1, 0], "transition_levels": [{"charges": "+1/0", "above_valence_band_eV": 0.66, "below_conduction_band_eV": 0.01, "kind": "shallow donor"}], "formation_energy_with_fermi_level_at_valence_band_top_eV": {"+1": 0.39, "0": 1.05, "-1": 2.41}, "formation_energy_with_fermi_level_in_mid_gap_eV": 0.72, "growth_for_these_energies": {"favours_the_defect": "most", "chemical_potentials_from_elements_at_0_K_eV": {"Au": -0.08}, "in_equilibrium_with": ["solid NaAu₂ from the Materials Project", "solid NaAuSb from Alexandria"]}, "opposite_growth": {"chemical_potentials_from_elements_at_0_K_eV": {"Au": -0.48}, "in_equilibrium_with": ["solid NaSb from the Materials Project", "solid Na₃Sb from the Materials Project"], "adds_to_formation_energy_eV": 0.39}}, "structure": {"cell": {"a": 9.181, "b": 7.519, "c": 5.82}, "sites": [["Na", "8g", 0.1784, 0.3365, 0.25], ["Au", "4a", 0, 0, 0], ["Sb", "4c", 0, 0.7019, 0.25]], "relaxed_in": "r²SCAN+rVV10", "starting_structure": "a measured one from the Crystallography Open Database"}, "ground_state": {"method": "r²SCAN+rVV10", "program": "our DFT code", "energy_above_hull_meV_per_atom": 0, "magnetic_order": "none"}, "notes_on_the_results": {"notes": ["Aligned by the mean electrostatic potential, HSE06's valence-band top lies 0.19 eV below r²SCAN+rVV10's, and its conduction-band bottom 0.02 eV below r²SCAN+rVV10's, whose gap is 0.49 eV with the supercell's settings. These values leave out spin–orbit coupling, which narrows the ground state's gap by 0.15 eV. Unless it is said below, a deep level stays put while those edges move, so its depth changes by that edge's shift.", "The level (+1/0) is shallow: no deeper state of its electron was found by a search that began in PBEsol, and a hydrogen-like model with a calculated band mass of 0.25 free-electron masses binds it by under 0.01 eV. No negative state was found to be stable in the gap (though the crossing (+1/−1) lies only 0.34 eV inside the conduction band).", "At a charge of +1, it has 1 Sb at 2.64 Å, 4 Na at 2.68 to 3.19 Å and 2 Au at 2.73 to 2.81 Å, and one Na atom has moved 0.9 Å away from it.", "At a charge of −1 it or the atoms near it can rearrange, but the best such structure that was found misses being stable by 0.70 eV where it comes nearest: it has 4 Na at 2.70 to 3.15 Å, 1 Sb at 2.75 Å and 2 Au at 2.77 to 2.86 Å, and 2 Na atoms have moved 0.8 Å away from it.", "From its element at 0 K, whatever else that would form, it costs 0.08 eV less."], "on_the_method": {"known_error": "This sort of defect wasn't checked systematically, but donors' levels deeper than 0.1 eV were 0.4 eV from measured ones on average, and anion vacancies' 0.6 eV; formation energies were 0.5 eV off for Schottky and Frenkel pairs, nearly all in halides, and a like calculation of neutral oxygen vacancies was 0.8 eV off."}}, "run_times": {"this_property": ["Our DFT code, r²SCAN single point, 2 runs (8 atoms): 9 s (48 k-points) and 17 s (192 k-points) on 4 vCPUs (Intel Xeon).", "Our DFT code, r²SCAN single point with band energies, 2 runs (8 atoms, 120 k-points): 19 s (bands at 64 k-points) and 23 s (bands at 118 k-points) on 4 vCPUs (AMD EPYC).", "Our DFT code, HSE06 single point with band energies (8 atoms, 105 k-points, bands at 7 k-points): 1.9 min on 16 vCPUs (AMD EPYC).", "Our DFT code, r²SCAN single point with band energies (8 atoms, 108 k-points, bands at 4 k-points): 11 s on 4 vCPUs (AMD EPYC).", "Our DFT code, r²SCAN DFPT Γ-point phonons, permittivity and Born charges with their ground state (8 atoms, 192 k-points, 1,200-point k-mesh for the density and further k-points of its own for the field's response): 1.8 min on 16 vCPUs (AMD EPYC).", "pydefect, finite-size charge corrections, 10 runs: 2 to 4 s each on 4 vCPUs (Intel Xeon), summing to 26 s.", "Its runs, timed or not, include those on the perfect crystal, and any on an element, but not those behind its hull of competing phases."]}}